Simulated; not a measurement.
{"material": "amorphous SiO₂/largely crystalline HfO₂ with an oxide layer of 75% Po and 25% Ra", "family": "dipole layers between amorphous silica and largely crystalline hafnia", "design": {"dopant": "Ra", "codopant": "Po", "share": 75}, "added_cations_1e14_per_cm2": {"Po": 5.44, "Ra": 1.81}, "method": "Learned potentials made this structure. NEP89 quenched the two films, and PET-MAD relaxed them, and then, with every mass set to 25 u, melted the middle of the stack at 5000 K, held it at 3200 K for 4.5 ps, cooled it to 1400 K in 9 ps and then to 100 K, and relaxed it. r²SCAN at 500 eV (PAW, Γ point, dipole correction) then relaxed it for up to 12 steps, towards 0.12 eV/Å. Atoms tagged 0 stayed where the potentials put them, and those tagged 2 moved as one body. The undoped stacks' and crystalline oxides' values were calculated beforehand in the DFT code, with the same PAW files. A threshold shift is the vacuum step of a blank, which is the same stack with a layer of HfO₂, less this stack's.", "check_against_measurements": "This method missed its check: for six elements, differences between mean shifts were 0.32 V off, where 0.25 was allowed and predicting no change gives 0.44. That supports a large change's direction, and not its size. The other quantities are unchecked. No measured shift was compared for Po. No measured shift was compared for Ra.", "limits": "There is no silicon channel, gate metal or fixed charge, and the layer was put at the interface by hand. The potentials have no explicit long-range electrostatics. PET-MAD's energies favour large dipoles more than r²SCAN's do, so it probably exaggerates differences between layers. The slab's free faces can set its gap. The melt's height is fixed by an assumed volume for each oxide, which the added thickness mostly repeats.", "note": "This is one small glass. Its step scatters from glass to glass by 0.6 to 1.2 V, depending on the layer, so only the mean of many is a prediction. A state's shares are as the DFT code divides it among the atoms, and another division would give other shares.", "zero_of_the_shifts": "The blank only adds HfO₂ to HfO₂, which should shift nothing, yet its vacuum step lies 0.26 ± 0.05 V from that of the stack with no layer, for an unknown cause. So the zero of these shifts is unsure by about that much, and those from the blank were mostly more negative than the measured ones.", "threshold_shift_of_all_cells_V": {"mean": -1.266, "standard_error": 0.074, "cells": 126, "mean_from_the_stack_with_no_layer": -0.997}, "r2SCAN": {"vacuum_step_hafnia_less_silica_eV": -0.527, "slab_gap_eV": 2.688, "highest_filled_state_shares": {"O": 0.95, "Si": 0.0, "Hf": 0.04, "Po": 0.0, "Ra": 0.0}, "lowest_empty_state_shares": {"O": 0.47, "Si": 0.01, "Hf": 0.04, "Po": 0.47, "Ra": 0.0}, "threshold_shift_V": -0.448, "largest_force_left_eV_per_angstrom": 0.113, "dopants": {"Po": {"effective_coordination_number": 3.62, "oxygen_bond_angstrom": 2.059, "share_of_its_oxygens_on_Si": 0.18, "share_of_its_oxygens_on_Hf": 0.59}, "Ra": {"effective_coordination_number": 8.02, "oxygen_bond_angstrom": 2.834, "share_of_its_oxygens_on_Si": 0.0, "share_of_its_oxygens_on_Hf": 0.8}}, "Si_O_Si_bridges": 46, "oxygens_on_one_Si": 5, "O_O_bonds": 0}, "structure_from_the_learned_potentials": {"cell_angstrom": [10.5, 10.5, 30.0], "elements": "O O O O O O Si O Si Si Si O O O O O Si Si Si O O O O O O Si Si Si O O O Si O O O O Si O O O O Si O O O O Si Si O O Si Si O O Si O O O O O Si Si Si Si O O O Si O O O Si O O Hf O O Hf O Hf O O O Hf O Hf O O O O Hf O Hf Hf Hf Hf O O O O O O Hf O O O Hf O Hf O O O O Hf O O Hf Hf O O O Hf O O Hf O Hf O O O Hf Hf O O O Hf Hf O O O O Hf O O Po O Po Ra O O O O Po O O O O O Po O Po O O Ra O Po", "tags": "1011100110110100010100100110001000010111100100001000111100111110010101012111221222212211122121112112112221111211222212122112211221112212211122211111111111111111111111", "positions_angstrom": [[7.698, 2.524, 10.079], [5.072, 6.774, 6.614], [5.633, 5.87, 9.999], [8.522, 3.664, 12.373], [7.975, 6.487, 13.489], [7.881, 7.636, 6.276], [1.552, 8.604, 6.619], [5.279, 8.484, 10.496], [4.108, 5.312, 9.908], [4.148, 9.952, 6.451], [8.232, 10.419, 11.728], [1.649, 6.191, 12.921], [2.979, 3.093, 6.521], [3.755, 1.985, 12.551], [3.766, 5.393, 8.343], [9.77, 1.144, 8.708], [4.413, 2.364, 6.752], [4.649, 8.502, 11.991], [8.202, 1.289, 9.112], [4.053, 3.789, 10.501], [1.189, 4.68, 8.102], [5.832, 3.13, 6.444], [0.701, 8.231, 12.003], [2.469, 7.542, 7.483], [9.342, 5.638, 5.555], [1.93, 7.089, 11.534], [3.448, 0.522, 11.99], [9.357, 4.074, 6.002], [6.7, 7.83, 8.468], [0.802, 9.751, 7.482], [3.138, 6.167, 10.805], [0.252, 5.694, 8.964], [4.373, 0.968, 5.904], [9.897, 6.681, 7.963], [2.63, 5.498, 6.02], [7.574, 7.218, 10.948], [3.447, 0.871, 8.905], [7.51, 1.237, 12.357], [0.754, 9.86, 10.035], [5.984, 3.368, 12.155], [9.772, 4.699, 9.89], [7.42, 2.819, 6.724], [1.883, 1.278, 8.722], [3.627, 4.42, 13.069], [0.444, 3.66, 5.914], [4.423, 2.023, 8.34], [1.805, 4.212, 6.646], [0.62, 0.262, 8.722], [7.727, 9.154, 12.597], [3.784, 10.035, 8.044], [9.432, 7.019, 6.423], [6.34, 7.835, 6.89], [4.578, 10.021, 12.649], [0.866, 6.57, 10.221], [6.299, 7.34, 9.935], [6.184, 3.045, 15.702], [8.34, 2.939, 5.316], [7.462, 1.465, 7.657], [0.893, 3.85, 12.531], [3.765, 0.526, 10.426], [4.35, 3.386, 12.038], [7.298, 7.567, 12.542], [2.028, 4.687, 13.423], [3.541, 6.37, 7.068], [8.438, 3.956, 7.4], [7.945, 10.472, 10.104], [2.795, 9.296, 5.746], [7.412, 2.715, 11.678], [5.598, 9.187, 6.326], [1.908, 0.15, 12.322], [0.24, 7.899, 5.879], [0.692, 9.782, 11.64], [7.744, 3.123, 22.666], [4.294, 2.652, 19.206], [1.697, 6.851, 20.775], [5.015, 7.206, 18.214], [7.743, 10.124, 22.667], [3.905, 1.369, 23.163], [0.171, 0.119, 16.735], [1.239, 6.618, 24.258], [7.787, 1.371, 24.623], [10.271, 6.62, 22.864], [10.27, 3.12, 22.866], [7.286, 3.323, 20.243], [2.534, 4.869, 24.634], [1.24, 3.118, 24.259], [3.883, 4.984, 21.039], [4.406, 7.713, 15.297], [6.455, 5.294, 20.277], [7.787, 4.87, 24.621], [6.494, 3.118, 24.253], [8.867, 8.477, 21.096], [9.157, 4.869, 23.151], [10.407, 4.536, 19.45], [4.875, 6.689, 20.251], [10.31, 1.298, 18.545], [0.093, 1.368, 24.679], [2.731, 6.879, 19.105], [6.413, 7.988, 20.563], [5.347, 1.368, 24.684], [9.063, 10.313, 18.98], [6.578, 9.657, 18.576], [1.24, 10.118, 24.259], [0.093, 4.87, 24.68], [2.493, 6.622, 22.677], [6.982, 1.362, 20.535], [8.065, 3.086, 16.925], [10.233, 6.527, 19.902], [2.818, 3.29, 20.387], [10.27, 10.118, 22.868], [1.806, 4.477, 14.999], [3.109, 2.287, 16.613], [5.018, 10.118, 22.871], [6.494, 6.617, 24.252], [2.534, 1.372, 24.635], [5.346, 8.367, 24.684], [7.644, 9.951, 20.311], [9.157, 1.369, 23.151], [10.102, 1.288, 20.917], [2.492, 3.123, 22.676], [7.744, 6.622, 22.666], [8.073, 6.7, 20.432], [8.018, 7.21, 18.425], [2.535, 8.371, 24.633], [3.906, 8.368, 23.161], [5.081, 5.26, 16.332], [4.663, 3.305, 17.327], [5.347, 4.868, 24.684], [7.786, 8.37, 24.62], [1.336, 4.753, 20.793], [1.18, 0.106, 21.063], [1.503, 3.601, 16.792], [0.092, 8.367, 24.681], [5.018, 3.118, 22.871], [8.823, 4.698, 20.918], [6.494, 10.117, 24.253], [9.158, 8.368, 23.151], [5.213, 10.108, 16.488], [2.934, 1.357, 21.075], [3.164, 4.578, 17.817], [5.018, 6.618, 22.869], [3.905, 4.868, 23.163], [2.492, 10.124, 22.677], [3.716, 8.11, 21.105], [3.673, 9.58, 15.384], [8.943, 3.024, 18.953], [3.404, 6.608, 17.023], [4.045, 10.369, 19.087], [8.599, 8.862, 16.038], [1.37, 0.184, 19.081], [8.094, 4.818, 15.875], [6.596, 3.322, 18.282], [9.26, 0.117, 15.339], [0.482, 5.156, 17.656], [1.003, 8.669, 20.811], [2.66, 8.873, 17.008], [9.816, 0.033, 12.085], [7.943, 1.162, 16.395], [6.739, 8.261, 17.158], [5.676, 7.574, 12.846], [9.847, 5.162, 11.902], [10.178, 2.647, 16.768], [1.253, 2.904, 18.982], [0.104, 8.234, 17.972], [3.092, 8.192, 12.011], [6.415, 4.899, 14.767]]}, "structure_after_r2SCAN": {"cell_angstrom": [10.5, 10.5, 30.0], "elements": "O O O O O O Si O Si Si Si O O O O O Si Si Si O O O O O O Si Si Si O O O Si O O O O Si O O O O Si O O O O Si Si O O Si Si O O Si O O O O O Si Si Si Si O O O Si O O O Si O O Hf O O Hf O Hf O O O Hf O Hf O O O O Hf O Hf Hf Hf Hf O O O O O O Hf O O O Hf O Hf O O O O Hf O O Hf Hf O O O Hf O O Hf O Hf O O O Hf Hf O O O Hf Hf O O O O Hf O O Po O Po Ra O O O O Po O O O O O Po O Po O O Ra O Po", "tags": "1011100110110100010100100110001000010111100100001000111100111110010101012111221222212211122121112112112221111211222212122112211221112212211122211111111111111111111111", "positions_angstrom": [[7.707, 2.531, 10.071], [5.072, 6.774, 6.614], [5.679, 5.835, 9.978], [8.516, 3.738, 12.34], [8.204, 6.535, 13.318], [7.881, 7.636, 6.276], [1.552, 8.604, 6.619], [5.267, 8.431, 10.517], [4.142, 5.302, 9.899], [4.148, 9.952, 6.451], [8.271, 10.46, 11.724], [1.625, 6.163, 12.829], [2.979, 3.093, 6.521], [3.8, 1.962, 12.542], [3.766, 5.393, 8.343], [9.77, 1.144, 8.708], [4.413, 2.364, 6.752], [4.693, 8.455, 12.042], [8.202, 1.289, 9.112], [4.054, 3.782, 10.493], [1.189, 4.68, 8.102], [5.832, 3.13, 6.444], [0.737, 8.233, 11.956], [2.469, 7.542, 7.483], [9.342, 5.638, 5.555], [1.965, 7.094, 11.494], [3.5, 0.496, 11.978], [9.357, 4.074, 6.002], [6.7, 7.83, 8.468], [0.802, 9.751, 7.482], [3.199, 6.196, 10.78], [0.252, 5.694, 8.964], [4.373, 0.968, 5.904], [9.897, 6.681, 7.963], [2.63, 5.498, 6.02], [7.625, 7.257, 10.87], [3.447, 0.871, 8.905], [7.58, 1.284, 12.366], [0.778, 9.862, 10.025], [5.994, 3.374, 12.134], [9.785, 4.732, 9.912], [7.42, 2.819, 6.724], [1.883, 1.278, 8.722], [3.622, 4.409, 13.04], [0.444, 3.66, 5.914], [4.423, 2.023, 8.34], [1.805, 4.212, 6.646], [0.62, 0.262, 8.722], [7.745, 9.194, 12.556], [3.784, 10.035, 8.044], [9.432, 7.019, 6.423], [6.34, 7.835, 6.89], [4.634, 10.003, 12.63], [0.927, 6.588, 10.168], [6.307, 7.326, 9.928], [6.283, 3.313, 15.666], [8.34, 2.939, 5.316], [7.462, 1.465, 7.657], [0.873, 3.831, 12.563], [3.793, 0.517, 10.412], [4.366, 3.377, 12.031], [7.407, 7.602, 12.466], [2.029, 4.69, 13.398], [3.541, 6.37, 7.068], [8.438, 3.956, 7.4], [7.953, 10.485, 10.106], [2.795, 9.296, 5.746], [7.432, 2.75, 11.671], [5.598, 9.187, 6.326], [1.957, 0.13, 12.309], [0.24, 7.899, 5.879], [0.726, 9.787, 11.628], [7.873, 3.477, 22.645], [4.448, 3.069, 19.231], [1.841, 7.197, 20.749], [5.137, 7.537, 18.206], [7.872, 10.478, 22.646], [4.034, 1.723, 23.142], [0.299, 0.445, 16.681], [1.369, 6.972, 24.238], [7.916, 1.725, 24.603], [10.401, 6.974, 22.844], [10.4, 3.474, 22.846], [7.419, 3.678, 20.247], [2.664, 5.223, 24.614], [1.369, 3.472, 24.238], [3.993, 5.364, 21.009], [4.502, 8.1, 15.221], [6.604, 5.648, 20.291], [7.916, 5.225, 24.601], [6.623, 3.472, 24.232], [9.005, 8.834, 21.072], [9.286, 5.223, 23.13], [10.537, 4.88, 19.453], [5.05, 7.048, 20.258], [10.399, 1.582, 18.556], [0.223, 1.723, 24.658], [2.76, 7.228, 19.007], [6.565, 8.342, 20.555], [5.477, 1.722, 24.664], [9.142, 10.626, 18.93], [6.682, 10.019, 18.583], [1.369, 10.472, 24.238], [0.222, 5.224, 24.66], [2.623, 6.976, 22.656], [7.101, 1.722, 20.516], [8.219, 3.448, 16.948], [10.358, 6.859, 19.884], [2.932, 3.635, 20.402], [10.399, 10.472, 22.847], [1.842, 4.613, 14.973], [3.268, 2.578, 16.666], [5.147, 10.473, 22.851], [6.623, 6.972, 24.231], [2.664, 1.726, 24.615], [5.476, 8.722, 24.663], [7.769, 10.306, 20.319], [9.286, 1.723, 23.13], [10.186, 1.592, 20.89], [2.621, 3.477, 22.655], [7.874, 6.976, 22.645], [8.24, 7.056, 20.426], [8.124, 7.549, 18.411], [2.664, 8.725, 24.612], [4.036, 8.722, 23.141], [5.237, 5.615, 16.286], [4.784, 3.66, 17.344], [5.476, 5.222, 24.663], [7.915, 8.724, 24.6], [1.466, 5.095, 20.783], [1.295, 0.424, 21.049], [1.623, 3.883, 16.846], [0.222, 8.721, 24.66], [5.147, 3.472, 22.851], [8.966, 5.038, 20.911], [6.623, 10.471, 24.232], [9.287, 8.722, 23.13], [5.362, 10.486, 16.413], [3.034, 1.702, 21.035], [3.286, 4.938, 17.74], [5.148, 6.972, 22.849], [4.034, 5.222, 23.142], [2.621, 10.479, 22.656], [3.836, 8.431, 21.062], [3.791, 9.952, 15.396], [9.068, 3.372, 18.946], [3.515, 6.996, 17.037], [4.174, 10.782, 19.013], [8.631, 9.251, 15.964], [1.456, 0.498, 19.076], [8.185, 5.144, 15.822], [6.736, 3.727, 18.263], [9.337, 0.516, 15.375], [0.593, 5.46, 17.626], [1.128, 8.989, 20.869], [2.822, 9.208, 17.001], [9.859, 0.05, 12.074], [8.048, 1.514, 16.48], [6.872, 8.638, 17.196], [5.79, 7.528, 12.825], [9.876, 5.178, 11.915], [10.284, 2.951, 16.753], [1.378, 3.233, 18.978], [0.215, 8.481, 17.861], [3.134, 8.146, 12.082], [6.49, 5.123, 14.776]]}, "run_times": ["melt and quench of 2 cells with the learned potential PET-MAD, 64 runs (166 atoms): 2,063 to 6,003 s each on 4 vCPUs (AMD EPYC, Intel Xeon).", "r²SCAN relaxation, 128 runs (166 atoms): 557 to 3,109 s each on 16 vCPUs (AMD EPYC, Intel Xeon).", "HSE06 single point, 4 runs (166 atoms): 847 to 1,569 s each on 16 vCPUs (AMD EPYC, Intel Xeon)."]}